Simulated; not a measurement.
{"formula": "CuI", "space_group": "F-43m", "property": "a U for most anions' p and metals' d shells, and the gap", "method": {"name": "ACBN0, starting from the crystal as relaxed in r²SCAN+rVV10", "program": "Octopus 16.4; Quantum ESPRESSO 7.5", "run_in": "PBEsol+U by ACBN0", "as_run": ["Octopus calculated a U, less its J, for each shell below, from its own orbitals and occupations by ACBN0, self-consistently in PBEsol, without spin or spin–orbit coupling and with no atom moved."], "by_quantity": ["band gap: PBEsol with ACBN0's U's"], "in_general": "ACBN0 gives most anions' p shells and most metals' filled or filling d shells a U, from their Hartree–Fock energy, self-consistently in PBEsol without spin–orbit coupling. Its orbitals aren't orthogonalised, which can change gaps by 1 eV. A magnet starts from its ground state's order, and its orbitals' states aren't searched. On 67 crystals, four magnetic, our tests missed measured gaps by 0.5 eV on average, and by up to 2.4. Octopus calculates the U's and the bands, and Quantum ESPRESSO checks the gap with the same U's. Our own scripts read the gaps from them."}, "notes": ["Octopus calculated a U, less its J, for each shell below, from its own orbitals and occupations by ACBN0, self-consistently in PBEsol, without spin or spin–orbit coupling and with no atom moved.", "Hubbard U: Cu 3d 11.29 and I 5p 1.80 eV. No other shell gets one. A state counts towards a U by its share on that shell, so the U is smaller, often by half, where the shell's band mixes with another.", "The band edges were sought on the k-mesh, and at the ground state's own edges and nearest valleys."], "structure": {"cell": {"a": 5.981}, "sites": [["Cu", "4a", 0, 0, 0], ["I", "4c", 0.25, 0.25, 0.25]], "relaxed_in": "r²SCAN+rVV10", "starting_structure": "a measured one from the Crystallography Open Database"}, "values": {"band_gap_by_ACBN0_in_eV": 2.51, "mean_U_of_the_most_electronegative_anion's_p_shell_by_ACBN0_in_eV": 1.8}, "notes_on_the_results": {"notes": ["Band gap: those U's give 2.51 eV (Quantum ESPRESSO, which checks it, gives 2.54 eV). It is direct. In plain PBEsol, on the same structure, the gap is 1.08 eV."]}, "run_times": {"this_calculation": ["Octopus, PBEsol ACBN0 self-consistent DFT+U ground state with a second run without U (2 atoms, 4×4×4 k-mesh, 26×26×26 real-space grid): 71 s on 16 vCPUs (AMD EPYC)."]}}